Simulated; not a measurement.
{"formula": "La4Pd", "space_group": "I4/m", "property": "relaxed structure and formation energy", "method": {"name": "r²SCAN", "program": "dft", "known_error": "On alloys and other crystals with few anions or none in our tests, it missed measured formation enthalpies by 0.05 eV per atom and volumes by 1.5% on average. Its competing phases and elements may have used any of our builds. Put on one zero, their energies agreed within 0.13 meV per atom in nine of ten, but about one magnetic run in fifty ended in another state."}, "notes": ["A learned potential took the relaxation's first steps, and DFT finished it. No distortion of lower symmetry was looked for, except any that an order of spins or orbitals brings, so the crystal may be unstable against one.", "The hull is built from a list of measured and predicted phases of these elements, in the same method. Most of those were relaxed by a learned potential and then loosely by DFT, which in a few left the potential's cell as it was.", "In our tests the cohesive energies of 22 transition metals missed by 0.4 eV per atom on average, and a compound carries its elements' errors in proportion.", "The states at the Fermi level are averaged over about 0.1 eV.", "Our list of phases has no other structure of this formula, so none was compared."], "caution": "Some of these results are doubtful; see the notes after them.", "structure": {"cell": {"a": 9.326, "c": 3.8}, "sites": [["La", "8h", 0.2406, 0.4262, 0], ["Pd", "2a", 0, 0, 0]], "relaxed_in": "r²SCAN", "before_relaxation": {"source": "a calculated one from the Alexandria database", "space_group": "I4/m", "cell": {"a": 9.232, "c": 3.781}, "sites": [["La", "8h", 0.2358, 0.4227, 0], ["Pd", "2a", 0, 0, 0]]}}, "values": {"formation_energy_eV_per_atom": -0.305, "energy_above_hull_meV_per_atom": 51, "cohesive_energy_eV_per_atom": 4.27, "band_gap_eV": 0.0, "states_at_fermi_level_per_eV_per_atom": 1.01, "unenhanced_sommerfeld_coefficient_mJ_per_K2_per_mol_of_atoms": 2.38, "density_g_per_cm3": 6.65, "volume_Å3_per_atom": 33.05, "magnetic_order": "antiferromagnetic", "kind_of_order_is_decided_in_this_method": true, "net_moment_μB_per_formula_unit": 0.0, "dimensions_of_bonding": 3, "is_polar": false, "nearest_neighbours_Å": {"La–Pd": 3.15}, "neighbours": {"La": "2 Pd at 3.15 Å (74° apart) and 10 La (2 at 3.56, 4 at 3.80 and 4 at 3.82 Å) [distorted anticuboctahedron]", "Pd": "8 La at 3.15 Å [cube]"}, "shortest_distances_of_other_pairs_Å": {"Pd–Pd": 3.8}, "lowest_mixture_of_other_formulas": [{"formula": "La7Pd3", "space_group": "P6_3mc", "share_of_atoms": 0.667, "formation_energy_eV_per_atom": -0.534, "structure_is_from": "the Materials Project"}, {"formula": "La", "share_of_atoms": 0.333}], "energy_above_that_mixture_meV_per_atom": 51}, "notes_on_the_results": {"notes": ["The formation energy is relative to double hcp La and fcc Pd (ferromagnetic in r²SCAN, unlike the real metal; the moments lower that metal by about 10 meV per Pd atom).", "DFT often gives a metal weak moments that the real one lacks, so this one's may not be real."]}, "run_times": {"relaxation_and_ground_state": ["The learned potential PET-MAD, first guess at the structure, which DFT may not use (5 atoms): 18 s on 4 vCPUs (AMD EPYC).", "r²SCAN single point, 10 runs: from 6 s (5 atoms, 192 k-points, light settings) to 51 s (5 atoms, 192 k-points, spin-polarised, light settings) on 4 vCPUs (AMD EPYC), summing to 3.6 min.", "r²SCAN single point, 2 runs (spin-polarised): 25 s (5 atoms, 648 k-points) and 39 s (10 atoms, 96 k-points, light settings) on 16 vCPUs.", "r²SCAN relaxation, 2 runs (5 atoms, 320 k-points, spin-polarised, 5 steps): 18 to 33 s each on 16 vCPUs.", "r²SCAN single point with band energies (5 atoms, 648 k-points, bands at 370 k-points, spin-polarised): 29 s on 16 vCPUs (AMD EPYC).", "Together these used 54 vCPU-minutes."]}}